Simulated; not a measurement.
{"formula": "KTcBrCl6", "space_group": "C2", "property": "relaxed structure and formation energy", "method": {"name": "r²SCAN+rVV10", "program": "dft"}, "notes": ["DFT took every step of the relaxation. No distortion of lower symmetry was looked for, except any that an order of spins or orbitals brings, so the crystal may be unstable against one.", "The hull is built from a list of measured and predicted phases of these elements, in the same method. Most of those were relaxed by a learned potential and then loosely by DFT, which in a few left the potential's cell as it was.", "In our tests the cohesive energies of 22 transition metals missed by 0.4 eV per atom on average, and a compound carries its elements' errors in proportion.", "The density takes Tc's mass number as 98.", "A label such as Cl1 counts that element's sites, in the structure's order.", "The formation energy is relative to bcc K, hcp Tc, solid Br₂ and Cl₂ molecules.", "Our list of phases has no other structure of this formula, so none was compared.", "Technetium has no stable isotope, so this crystal is radioactive.", "Its gap is called direct or indirect in the zone of the magnetic cell, which is twice as large as the crystal's primitive cell and folds its bands.", "Without a U, the gap in r²SCAN+rVV10 of a compound with moments on an open d shell can be several times too narrow.", "r²SCAN+rVV10 can choose the wrong magnetic order, or give one to a crystal that really has none."], "structure": {"cell": {"a": 7.74, "b": 13.142, "c": 5.919, "beta": 116.23}, "sites": [["K", "2a", 0, 0, 0], ["Tc", "2a", 0, 0.6587, 0], ["Br", "2b", 0, 0.293, 0.5], ["Cl", "4c", 0.1557, 0.7974, 0.3067], ["Cl", "4c", 0.1826, 0.5383, 0.2887], ["Cl", "4c", 0.2326, 0.6787, 0.8559]], "relaxed_in": "r²SCAN+rVV10", "before_relaxation": {"source": "a calculated one from the Alexandria database", "space_group": "C2", "cell": {"a": 8.061, "b": 13.533, "c": 6.401, "beta": 117.23}, "sites": [["K", "2a", 0, 0, 0], ["Tc", "2a", 0, 0.6508, 0], ["Br", "2b", 0, 0.282, 0.5], ["Cl", "4c", 0.164, 0.7887, 0.2798], ["Cl", "4c", 0.1894, 0.5351, 0.2661], ["Cl", "4c", 0.207, 0.6663, 0.838]]}}, "values": {"formation_energy_eV_per_atom": -1.102, "energy_above_hull_meV_per_atom": 72, "cohesive_energy_eV_per_atom": 2.98, "band_gap_eV": 1.77, "gap_is_direct": true, "least_direct_gap_eV": 1.77, "density_g_per_cm3": 2.64, "volume_Å3_per_atom": 30.0, "magnetic_order": "antiferromagnetic", "kind_of_order_is_decided_in_this_method": true, "net_moment_μB_per_formula_unit": 0.0, "dimensions_of_bonding": 3, "is_polar": true, "nearest_neighbours_Å": {"Tc–Cl": 2.3, "Br–Cl": 2.39, "K–Cl": 2.99}, "neighbours": {"K": "8 Cl (4 at 2.99 to 3.15 and 4 at 3.59 to 3.86 Å)", "Tc": "6 Cl (2 at 2.30, 2 at 2.32 and 2 at 2.48 Å) [TcCl₆ octahedron, angles 81 to 97°]", "Br": "2 Cl at 2.39 Å (177° apart)", "Cl1": "1 Br at 2.39 Å, 1 Tc at 2.48 Å (Br–Cl–Tc 114°) and 1 K at 3.15 Å", "Cl2": "1 Tc at 2.30 Å and 2 K at 3.59 and 3.86 Å", "Cl3": "1 Tc at 2.32 Å and 1 K at 2.99 Å"}, "lowest_mixture_of_other_formulas": [{"formula": "K2TcCl6", "space_group": "Fm-3m", "share_of_atoms": 0.5, "formation_energy_eV_per_atom": -1.712, "structure_is_from": "the Materials Project"}, {"formula": "TcCl4", "space_group": "Pbca", "share_of_atoms": 0.278, "formation_energy_eV_per_atom": -1.039, "structure_is_from": "the Materials Project"}, {"formula": "BrCl", "space_group": "Cmcm", "share_of_atoms": 0.222, "formation_energy_eV_per_atom": -0.132, "structure_is_from": "the Materials Project"}], "energy_above_that_mixture_meV_per_atom": 72, "lower_form_from_a_second_start": {"space_group": "C2", "cell": {"a": 8.259, "b": 9.846, "c": 7.355, "beta": 108.61}, "sites": [["K", "2a", 0, 0, 0], ["Tc", "2a", 0, 0.5558, 0], ["Br", "2b", 0, 0.3801, 0.5], ["Cl", "4c", 0.3944, 0.8708, 0.1568], ["Cl", "4c", 0.2635, 0.5435, 0.2433], ["Cl", "4c", 0.0929, 0.7105, 0.8216]]}}, "notes_on_the_results": {"notes": ["Started from a learned potential's guess instead, DFT relaxes the crystal into another form, with space group C2 and 31.49 Å³ per atom, which is 6 meV per atom lower, and which the energy above the hull doesn't count. That form is antiferromagnetic, with moments of up to 1.93 μB within atomic spheres.", "Neighbours in that form: K has 8 Cl (6 at 3.07 to 3.34 and 2 at 3.81 Å) [2 more Cl at 4.01 Å]. Tc has 6 Cl (2 at 2.30, 2 at 2.34 and 2 at 2.46 Å) [TcCl₆ octahedron, angles 84 to 97°]. Br has 2 Cl at 2.39 Å (176° apart). Cl1 has 1 Br at 2.39 Å, 1 Tc at 2.46 Å (Br–Cl–Tc 114°) and 1 K at 3.34 Å. Cl2 has 1 Tc at 2.34 Å and 1 K at 3.07 Å. Cl3 has 1 Tc at 2.30 Å and 2 K at 3.33 and 3.81 Å.", "The other values and the later notes are of the crystal, and not of that form."], "on_the_method": {"known_error": "On compounds with a large volume per atom in our tests, it missed measured formation enthalpies by 0.06 eV per atom and volumes by 1.7% on average. Its competing phases and elements may have used any of our builds. Put on one zero, their energies agreed within 0.13 meV per atom in nine of ten, but about one magnetic run in fifty ended in another state."}}, "run_times": {"relaxation_and_ground_state": ["The learned potential PET-MAD, first guess at the structure, which DFT may not use (9 atoms): 14 s on 4 vCPUs (Intel Xeon).", "r²SCAN+rVV10 single point, 20 runs: from 8 s (9 atoms, 3×3×3 k-mesh, light settings) to 52 s (18 atoms, 12 k-points, spin-polarised, light settings) on 4 vCPUs (Intel Xeon), summing to 6.7 min.", "r²SCAN+rVV10 single point, 15 runs (spin-polarised): from 9 s (18 atoms, 18 k-points, light settings) to 42 s (18 atoms, 72 k-points) on 16 vCPUs (Intel Xeon), summing to 4.5 min.", "r²SCAN+rVV10 relaxation, 5 runs (9 atoms, spin-polarised): from 7 s (24 k-points, 2 steps) to 1.7 min (160 k-points, 16 steps) on 16 vCPUs (Intel Xeon), summing to 2.7 min.", "r²SCAN+rVV10 single point with band energies, 3 runs (18 atoms, 81 k-points, spin-polarised): from 29 s (bands at 30 k-points) to 76 s (bands at 39 k-points) on 16 vCPUs, summing to 2.6 min.", "Together these used 3.1 vCPU-hours."]}}